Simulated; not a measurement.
{"formula": "SrCa3Sn2", "space_group": "Pmc2_1", "property": "refractive index and optical absorption", "method": {"name": "r²SCAN by independent particles, moved to HSE06's gap, without excitons, local fields, phonons or spin–orbit coupling", "program": "dft", "known_error": "In our tests on 54 crystals with direct gaps over 1.2 eV, it missed the refractive index measured below the gap by 3% on average, while Abbe numbers were about a quarter too high, and absorption near the edge was often only half the measured."}, "values": {"refractive_index_at_long_wavelengths": 3.72, "electronic_permittivity": 13.9, "refractive_index_at_589_nm": 4.1, "refractive_index_at_589_nm_by_polarisation": {"along a": 3.38, "along b": 4.78, "along c": 4.05}, "birefringence_at_long_wavelengths": 0.073, "birefringence_at_589_nm": 1.399, "abbe_number": null, "onset_of_direct_absorption_at_1_per_μm_eV": 0.95, "onset_above_band_gap_eV": 0.36, "onset_of_direct_absorption_at_10_per_μm_eV": 1.51, "direct_absorption_at_589_nm_per_μm": 69, "efficiency_of_an_ideal_solar_cell_0.5_μm_thick_by_direct_absorption_percent": 14.6}, "structure": {"cell": {"a": 5.112, "b": 9.569, "c": 8.234}, "sites": [["Sr", "2a", 0, 0.0662, 0], ["Ca", "2a", 0, 0.3252, 0.3697], ["Ca", "2b", 0.5, 0.1828, 0.6722], ["Ca", "2b", 0.5, 0.4293, 0.0441], ["Sn", "2a", 0, 0.3606, 0.7614], ["Sn", "2b", 0.5, 0.144, 0.2793]], "relaxed_in": "r²SCAN", "starting_structure": "a calculated one from the Alexandria database"}, "ground_state": {"method": "r²SCAN", "program": "dft", "energy_above_hull_meV_per_atom": 6, "magnetic_order": "none"}, "notes_on_the_results": {"notes": ["Every transition is moved up by 0.08 eV, which makes the least direct gap 0.59 eV, as in HSE06. That is also its band gap.", "The transition across r²SCAN's least direct gap, at Γ, is weak: its Kane energy 2|p|²/m is 0.03 eV, as a mean over polarisations (0.00 along a, 0.00 along b and 0.09 along c). The first transition at that point whose mean Kane energy is 1 eV or more lies 0.32 eV higher.", "Direct absorption that is under 1 per μm, but can still matter in a thick piece, begins at the least direct gap of 0.59 eV.", "Some polarisation reaches 1 per μm at 0.91 eV, and at 1.36 eV all of them do, a spread of 0.45 eV. By axis, it is first reached at 0.91 eV along a, 1.36 eV along b and 1.32 eV along c.", "Up to 8 eV, the mean ε₂, smoothed by 0.1 eV, has a peak of 26 at 2.0 eV.", "Light of 589 nm lies above the direct gap, so the index there is the real part of a complex one, which we haven't tested and which can change fast with the wavelength. The mean index doesn't rise from 656 nm to 486, where it is 4.96 and 2.72, so it has no Abbe number.", "Sunlight (AM1.5G) offers 62.8 mA/cm² above the band gap of 0.59 eV, of which a film 500 nm thick on a mirror, with no reflection at its front, absorbs 50.2. With only the radiative loss of a perfect absorber with that gap, a film's efficiency would be 14.6%.", "The onsets share the error of HSE06's gap. In our tests on 27 semiconductors to which it gave under 1 eV, HSE06 missed the measured gap by 0.2 eV on average.", "The remaining notes are on the crystal's structure and ground state.", "At its size, the gap in r²SCAN is typically 20 to 40% too narrow, by our tests, and can be under half the real one."]}, "run_times": {"this_property": ["HSE06 single point with band energies (12 atoms, 54 k-points, bands at 6 k-points): 35 s on 32 vCPUs (AMD EPYC).", "r²SCAN single point with independent-particle optics, 2 runs (12 atoms, 90 k-points): 64 s (1 k-point for the optics, 61 empty bands) and 19 min (110 empty bands, k·p interpolation between the k-points) on 4 vCPUs (AMD EPYC).", "Together these used 97 vCPU-minutes."]}}